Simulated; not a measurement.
{"formula": "KLiPuSe3", "space_group": "Cmcm", "property": "magnetic ground state among collinear orders", "method": {"name": "r²SCAN+rVV10", "program": "dft", "known_error": "On compounds of Ce, Yb and the actinides in our tests, it told rightly whether a magnet has a net moment or is an antiferromagnet in 29 of 41, and gave moments to 30 of 43 that have no magnetic order."}, "notes": ["The moments are spins alone, and a site's is that within a sphere whose radius is about 0.4 of its atom's shortest bond.", "A label such as Se1 counts that element's sites, in the structure's order.", "The values with spin–orbit coupling rest on a further run, with no atom moved and the spins started along c. All the others leave it out. A small change in an actinide's spin doesn't show that the coupling matters little.", "A partly filled 5f shell has several states in r²SCAN, and a calculation can end in one that is up to 0.1 eV per atom above the lowest, with another gap and another ranking of the magnetic orders.", "The moments on plutonium are the spins alone, without the orbital moment, which opposes the spin and is usually as large or larger. The real moments on plutonium, and their order, may be quite different, or they may vanish. With five 5f electrons plutonium's real moment is about 1 μB at most, and with six it is zero, so a larger spin here doesn't mean a larger real moment.", "r²SCAN puts the filled 5f levels of plutonium too high and the empty ones too low, so the real gap may be much wider than r²SCAN's.", "With spin–orbit coupling a gap in r²SCAN+rVV10 is usually too narrow, so it needn't be nearer the real one than the gap without."], "caution": "Some of these results are doubtful; see the notes after them.", "values": {"magnetic_order": "antiferromagnetic", "kind_of_order_is_decided_in_this_method": false, "net_moment_μB_per_formula_unit": 0.0, "site_moments_μB": {"Pu": [4.18, -4.18], "Se1": [0.08, -0.08], "Se2": [0.1, -0.1]}, "with_spin_orbit": {"sizes_of_spin_moments_μB": {"Pu": 3.97}}, "without_it_on_the_same_k_points": {"sizes_of_spin_moments_μB": {"Pu": 4.18}}, "list_of_orders": null}, "structure": {"cell": {"a": 4.237, "b": 13.899, "c": 10.843}, "sites": [["K", "4c", 0, 0.2574, 0.25], ["Li", "4c", 0, 0.5372, 0.25], ["Pu", "4a", 0, 0, 0], ["Se", "4c", 0, 0.9392, 0.25], ["Se", "8f", 0, 0.3716, 0.5517]], "relaxed_in": "r²SCAN+rVV10", "starting_structure": "a calculated one from the Open Quantum Materials Database"}, "ground_state": {"method": "r²SCAN+rVV10", "program": "dft", "energy_above_hull_meV_per_atom": 17}, "notes_on_the_results": {"notes": ["The magnetic order is undecided, since the lowest states are too close to rank with confidence. One of them has a net moment of 4.0 μB per formula unit, and the values are for another. Spins are parallel out to 6.88 Å, and opposed in all of the Pu–Pu pairs at 7.27 Å and in none at 8.47 Å. The spins form alternating (010) layers, 6.9 Å apart. The pairs that Se bridges at over 140° are Pu–Se–Pu at 5.42 Å (145°), all parallel.", "This is the lowest state found from ten collinear starts. With the full k-points, and relaxed only where that promised a gain, this state lies 0.4 meV per Pu below parallel spins. Relaxing this order promised next to no gain, so its structure is the one to which the parallel start relaxed.", "The runs that ranked the magnetic orders may have filled the f orbitals differently, so the energies of the first, rougher runs aren't listed.", "The ground state's band edges weren't searched for again with spin–orbit coupling, so its gap with that may be too wide.", "A run with spin–orbit coupling can settle in several states, so it was started both afresh and from the saved density of a run without the coupling. The two ended 3 meV per Pu atom apart, which is too close to rank. The values with the coupling are those of the start from the density, and the fresh start had a gap of 0.58 eV. These starts can't rule out a still lower state. Each run that read the density was on the DFT code, and its time includes a repeat of the run that saved it."]}}